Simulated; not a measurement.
{"formula": "La2Pt3SnGe4", "space_group": "P-4m2", "property": "plasma frequency and Fermi velocity", "method": {"name": "r²SCAN", "program": "The DFT code and BoltzTraP2 26.3.1", "known_error": "In our tests on 28 metals, its plasma frequencies missed the measured ones by 13% in the median and were mostly too high, most of all in the magnets Fe and FeSn, at 1.7 and 2.6 times the measured."}, "notes": ["BoltzTraP2 interpolated the bands from 654 irreducible k-points. The sums over the Fermi surface are at 300 K, without spin–orbit coupling. The plasma frequency is Drude's, unscreened. All electrons are taken to have one mean free path λ, which isn't calculated. Correlations that make electrons heavier are left out."], "structure": {"cell": {"a": 4.431, "c": 10.414}, "sites": [["La", "2g", 0, 0.5, 0.2629], ["Pt", "1a", 0, 0, 0], ["Pt", "2g", 0, 0.5, 0.6156], ["Sn", "1b", 0.5, 0.5, 0], ["Ge", "1c", 0.5, 0.5, 0.5], ["Ge", "1d", 0, 0, 0.5], ["Ge", "2g", 0, 0.5, 0.8507]], "relaxed_in": "r²SCAN", "starting_structure": "a calculated one from the Alexandria database"}, "values": {"plasma_frequency_eV": 3.79, "rms_fermi_velocity_1e5_m_per_s": 6.21, "resistivity_times_mean_free_path_1e-16_ohm_m2": 23.1, "lowest_plasma_frequency_eV": 2.21, "highest_plasma_frequency_eV": 4.37, "resistivity_times_mean_free_path_along_best_axis_1e-16_ohm_m2": 17.8, "resistivity_times_mean_free_path_along_worst_axis_1e-16_ohm_m2": 57.8}, "ground_state": {"method": "r²SCAN", "program": "dft", "energy_above_hull_meV_per_atom": 52, "magnetic_order": "none"}, "notes_on_the_results": {"notes": ["The plasma frequency is 4.37 eV in the ab plane and 2.21 along c, with a root mean square of 3.79. On their own k-mesh, these sums have 0.29 states per eV and atom at the Fermi level.", "The resistivity times λ is 17.8 × 10⁻¹⁶ Ω m² in the ab plane and 57.8 along c, with a harmonic mean of 23.1."]}, "run_times": {"this_property": ["r²SCAN single point with band energies (10 atoms, 256 k-points, bands at 50 k-points): 33 s on 4 vCPUs (AMD EPYC).", "r²SCAN single point with band energies, 6 runs (10 atoms, 256 k-points): from 15 s (bands at 105 k-points) to 61 s (bands at 320 k-points) on 16 vCPUs, summing to 3.4 min.", "BoltzTraP2, band interpolation and Boltzmann transport, 4 runs (10 atoms, 4 bands): from 4 s (50 irreducible k-points) to 7 s (654 irreducible k-points) on 4 vCPUs (AMD EPYC), summing to 21 s.", "Together these used 57 vCPU-minutes."]}}